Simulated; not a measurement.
{"property": "hyperfine couplings of a paramagnetic defect, as ESR and ENDOR would see them", "host": "Hf₀.₅Zr₀.₅O₂ in hafnia's polar orthorhombic form, with Hf and Zr in alternate (001) planes", "formula": "HfZrO4", "defect": "Al on a site of Hf next to Si on a site of Hf", "symbol": "Al_Hf–Si_Hf", "charge": 0, "spin_S": "1/2", "method": "Every coupling is calculated by DFT, and not measured, in the plane-wave PAW program VASP 6.6.1 (a patched build), with the tensors as in Szász, Hornos, Marsman and Gali (Phys. Rev. B 88, 075202). Each is under its method's name: the screened hybrid HSE06; DD-PBE0, an unscreened hybrid with a share of 1/ε∞ = 0.205 of exact exchange (with ε∞ from r²SCAN in our DFT code); the meta-GGA r²SCAN; or the GGA PBEsol. With less exact exchange a trapped carrier tends to spread further. The cell has 144 sites, on r²SCAN's lattice from our DFT code, with the Γ point alone, a cutoff of 400 eV and the PAW files Al_GW, Hf_sv, O, Si_GW and Zr_sv_GW. The starting structure and the spin came from an earlier search over sites, shapes and spins, in r²SCAN and HSE06 in our DFT code. HSE06 relaxed it at that spin, aiming at forces under 0.05 eV/Å. Each method was then made self-consistent at that one structure and spin, from HSE06's orbitals. The contact term includes VASP's perturbative term for the core's polarisation at O, which VASP finds with a GGA's potential in every method. It leaves out the frozen core's polarisation at Al, Hf, Si and Zr. No quadrupole coupling is given for Hf, as the field gradient there depends too much on the PAW file or on spin–orbit coupling. The calculation is scalar-relativistic, with no spin–orbit coupling, and so has no g shift and no orbital term. It has no vibrations either. Nuclear spins, moments and abundances are from EasySpin's table, after Stone (IAEA INDC(NDS)-0658 and 0650).", "lab_check": "For nuclei other than transition-metal guests' own, the method passed its check against 73 measured couplings of 45 centres: HSE06's median error in a coupling's size was 7%, with 65 within 30%. DD-PBE0's was 7%, r²SCAN's 10% and PBEsol's 19%. HSE06's median error in 16 measured quadrupole couplings' sizes was 8%, and 58 of 71 centres had the point group of their source's model. Signs weren't checked, and many of the measured values were read from abstracts or from others' tables. Another 8 measured centres have no finished calculation.", "known_error": "In tests in HSE06 on a few centres, the largest coupling of the atom with the most spin changed by up to 7% in a cell twice as large (5 centres, in SiC, AlN, Si₃N₄ and HfO₂), by up to 3% with a higher cutoff and finer grids (9 centres), and by under 1% when relaxed further (10). In the first two of those tests, weaker couplings changed by up to 11% and 6%. All of those were at the Γ point. For five more centres in smaller cells of InGaZnO₄, In₂O₃ and ZnO, three of them at a mean-value point, the higher cutoff and finer grids changed none by over 4%. In narrower gaps the spin reaches further, and the errors are larger: for Se⁺ in Si, in PBEsol, 512 sites on a mesh changed the nearest Si's coupling by about 20%, and a weaker one by over a factor of two. Each PAW file was tested on a few small radicals or free ions, against all-electron X2C in PySCF in the same functional, with the coupling's operator by our own code. Each isotope below has VASP's error in a for the worst test with s-like spin, and for the worst with pure p or d spin, whose a comes from polarisation alone, where there was such a test. Those errors are percentages of the all-electron HSE06 value, and a positive one lies on the side away from zero. With p or d spin, much of r²SCAN's and PBEsol's difference from HSE06 in a is this error in the core's treatment, so b and the atoms' spins compare the functionals more fairly. The field gradients weren't tested in that way. Quadrupole couplings of B, Zn, Ga, Ge and In may be somewhat off. Searching 61 defects again, with three times the random moves, found a lower state at 7 of their 183 stable charges (4%).", "definitions": "Couplings are for H = S·A·I, with the state's whole spin S, and include the sign of the isotope's magnetic moment. The isotropic part a is the contact term. The axial part b is half of the dipolar principal value of largest size, so an axial tensor has a + 2b along its axis and a − b across it. At g = 2, 28.0 MHz splits a line by 1 mT. Vzz is the electric field gradient's principal value of largest size, and η is |Vxx − Vyy|/|Vzz|. In the methods other than HSE06, b and Vzz are from the principal values whose axes lie nearest to HSE06's. An atom's spin is the net spin, in electrons, of all the space that is nearer to it than to any other atom, so a vacancy's is shared among its neighbours. The parts by angular momentum are those within its PAW sphere, which misses much of a diffuse orbital and can take in some of a neighbour's. Places are in Å from the defect's middle. They and the axes are in the Cartesian frame of the primitive cell below. A small v is a vacancy.", "notes": ["The search met a lower state, at this charge or another, in which the host had rearranged further or another defect had formed. That state wasn't taken as a start.", "The quadrupole coupling of Al may be somewhat too small, through its PAW file.", "A small a of Zr is rough, and wasn't used in finding the point group. The couplings were calculated with VASP's fine grid doubled. "], "structure_in_HSE06": {"in_words": "One Al lies 0.37 Å from a 7-fold site of Hf, with 6 O at 1.83 to 2.08 Å. One Si lies on a 7-fold site of Hf, with 4 O at 1.67 to 1.70 Å. Those two atoms are 4.04 Å apart.", "atoms_as_element_x_y_z_spin": ["Al 1.52 -1.33 0.05 -0.01", "Si -1.52 1.33 -0.05 0.00", "O -2.19 0.03 -0.86 0.01", "O -0.64 2.22 -1.19 0.01", "O -0.82 0.54 1.29 0.00", "O -2.58 2.35 0.81 0.00", "O 0.78 -0.06 -1.04 0.70", "O 1.83 -0.23 1.57 0.00", "O 2.59 -2.55 1.06 0.00", "O 0.04 -2.21 0.92 0.00", "O 2.24 -2.54 -1.40 0.00", "O 2.96 -0.18 -0.93 0.27", "O 0.01 2.95 1.20 0.00", "O -3.21 2.67 -1.64 0.00", "O -0.53 -2.44 -1.62 0.01", "O -3.44 -0.22 1.61 0.00"]}, "spin_on_all_atoms_by_element": {"HSE06": {"Al": -0.01, "Hf": 0.0, "O": 1.02, "Si": 0.0, "Zr": -0.01}, "DD-PBE0": {"Al": -0.01, "Hf": 0.0, "O": 1.02, "Si": 0.0, "Zr": -0.01}, "r²SCAN": {"Al": -0.01, "Hf": 0.0, "O": 1.02, "Si": 0.0, "Zr": -0.01}, "PBEsol": {"Al": -0.01, "Hf": 0.0, "O": 1.01, "Si": 0.0, "Zr": -0.01}}, "isotopes": {"²⁷Al": {"I": "5/2", "γ/2π_MHz/T": 11.103, "Q_barn": 0.1466, "natural_abundance_percent": 100.0, "tests_on_radicals": {"with s-like spin": {"all_electron_a_in_HSE06_MHz": 640, "VASP's_error_percent": {"HSE06": -1, "r²SCAN": -5, "PBEsol": 0}}, "with pure p spin": {"all_electron_a_in_HSE06_MHz": -118, "VASP's_error_percent": {"HSE06": 4, "r²SCAN": 11, "PBEsol": -4}}, "VASP's_error_in_b_in_HSE06_percent": 0}}, "²⁹Si": {"I": "1/2", "γ/2π_MHz/T": -8.465, "natural_abundance_percent": 4.6832, "tests_on_radicals": {"with s-like spin": {"all_electron_a_in_HSE06_MHz": -416, "VASP's_error_percent": {"HSE06": 1, "r²SCAN": -5, "PBEsol": 2}}, "with pure p spin": {"all_electron_a_in_HSE06_MHz": -145, "VASP's_error_percent": {"HSE06": 3, "r²SCAN": -15, "PBEsol": 8}}, "VASP's_error_in_b_in_HSE06_percent": -1}}, "¹⁷O": {"I": "5/2", "γ/2π_MHz/T": -5.774, "Q_barn": -0.0256, "natural_abundance_percent": 0.038, "tests_on_radicals": {"with s-like spin": {"all_electron_a_in_HSE06_MHz": -275, "VASP's_error_percent": {"HSE06": 3, "r²SCAN": 15, "PBEsol": 6}}, "with pure p spin": {"all_electron_a_in_HSE06_MHz": -58.8, "VASP's_error_percent": {"HSE06": 5, "r²SCAN": 69, "PBEsol": 19}}, "VASP's_error_in_b_in_HSE06_percent": 2}}, "⁹¹Zr": {"I": "5/2", "γ/2π_MHz/T": -3.975, "Q_barn": -0.176, "natural_abundance_percent": 11.22, "tests_on_radicals": {"with pure d spin": {"all_electron_a_in_HSE06_MHz": 241, "VASP's_error_percent": {"HSE06": 16, "r²SCAN": 58}}, "with s-like spin": {"all_electron_a_in_HSE06_MHz": -255, "VASP's_error_percent": {"HSE06": -12, "r²SCAN": -9, "PBEsol": -10}}, "VASP's_error_in_b_in_HSE06_percent": 0}}, "¹⁷⁷Hf": {"I": "7/2", "γ/2π_MHz/T": 1.728, "Q_barn": 3.37, "natural_abundance_percent": 18.6, "tests_on_radicals": {"with pure d spin": "none", "with s-like spin": {"all_electron_a_in_HSE06_MHz": 511, "VASP's_error_percent": {"HSE06": 10, "r²SCAN": 10, "PBEsol": 12}}, "VASP's_error_in_b_in_HSE06_percent": -7}}}, "about_the_shells": "No symmetry was imposed on the runs. The approximate point group has those of the crystal's operations that keep the nearby atoms within 0.07 Å (0.2 Å in a flexible network, if its bonds match), and the main spins and their couplings within 15%, in HSE06 or on a mesh if one was run. Spins and tensors are averaged over it, since the supercell and its k-point often have less symmetry than the defect. Where they split like nuclei by more than that, the group found is too low. A shell is the nuclei of one element that lie about as far from the defect's middle and whose principal values match within about 5% of the largest, by symmetry or by chance. Its values are their mean, and its place, neighbours and axis are those of one of them. Only the defect's own atoms, those with the most spin and the most strongly coupled are given, and none that lies nearly as close to the defect's image in the next cell. The values are for one frozen structure, whose spin can be gathered on fewer atoms than ESR finds. A real centre that hops or tunnels between like distortions shows their average, and one on another of the host's sites may differ.", "approximate_point_group": "C1", "shells": [{"nucleus": "²⁷Al", "count": 1, "role": "the defect's own", "place_Å": "1.52 -1.33 0.05", "from_the_nearest_atom_with_the_most_spin_Å": 1.83, "neighbours": "6 O at 1.83 to 2.08 Å", "spin_on_each_atom": {"HSE06": -0.009, "DD-PBE0": -0.009, "r²SCAN": -0.009, "PBEsol": -0.006}, "spin_in_its_sphere_in_HSE06": {"s": -0.003, "p": -0.005, "d": -0.001}, "isotropic_a_MHz": {"HSE06": -29.9, "DD-PBE0": -28.8, "r²SCAN": -27.2, "PBEsol": -24.4}, "axial_b_MHz": {"HSE06": 1.41, "DD-PBE0": 1.4, "r²SCAN": 1.24, "PBEsol": 1.28}, "principal_values_in_HSE06_MHz": [-31.4, -31.2, -27.1], "axis_of_b_in_HSE06": "-0.36 0.73 -0.58", "quadrupole_coupling_eQVzz/h_MHz": {"HSE06": -7.68, "DD-PBE0": -7.72, "r²SCAN": -7.57, "PBEsol": -7.96}, "η_in_HSE06": 0.51}, {"nucleus": "²⁹Si", "count": 1, "role": "the defect's own", "place_Å": "-1.52 1.33 -0.05", "from_the_nearest_atom_with_the_most_spin_Å": 2.86, "neighbours": "4 O at 1.67 to 1.70 Å", "spin_on_each_atom": {"HSE06": -0.001, "DD-PBE0": -0.001, "r²SCAN": -0.001, "PBEsol": -0.001}, "spin_in_its_sphere_in_HSE06": {"p": -0.001}, "isotropic_a_MHz": {"HSE06": 1.35, "DD-PBE0": 1.37, "r²SCAN": 1.52, "PBEsol": 1.72}, "axial_b_MHz": {"HSE06": -0.42, "DD-PBE0": -0.41, "r²SCAN": -0.4, "PBEsol": -0.4}, "principal_values_in_HSE06_MHz": [1.78, 1.77, 0.52], "axis_of_b_in_HSE06": "0.76 -0.53 -0.38"}, {"nucleus": "¹⁷O", "count": 1, "role": "the one with the most spin in HSE06", "place_Å": "0.78 -0.06 -1.04", "neighbours": "1 Al at 1.83 Å and 1 Zr at 2.15 Å", "spin_on_each_atom": {"HSE06": 0.696, "DD-PBE0": 0.679, "r²SCAN": 0.656, "PBEsol": 0.586}, "spin_in_its_sphere_in_HSE06": {"s": 0.011, "p": 0.58}, "isotropic_a_MHz": {"HSE06": -47.6, "DD-PBE0": -43.1, "r²SCAN": -86.4, "PBEsol": -28.5}, "core's_part_of_a_in_HSE06_MHz": 93.4, "axial_b_MHz": {"HSE06": -109, "DD-PBE0": -107, "r²SCAN": -104, "PBEsol": -89.8}, "principal_values_in_HSE06_MHz": [-265, 61.8, 60.9], "axis_of_b_in_HSE06": "0.99 0.08 -0.08", "quadrupole_coupling_eQVzz/h_MHz": {"HSE06": -11.5, "DD-PBE0": -11.2, "r²SCAN": -10.6, "PBEsol": -9.03}, "η_in_HSE06": 0.54}, {"nucleus": "¹⁷O", "count": 1, "place_Å": "2.96 -0.18 -0.93", "from_the_nearest_atom_with_the_most_spin_Å": 2.19, "neighbours": "1 Hf at 2.05 Å, 1 Al at 2.08 Å, 1 Zr at 2.17 Å and 1 O at 2.19 Å", "spin_on_each_atom": {"HSE06": 0.274, "DD-PBE0": 0.283, "r²SCAN": 0.29, "PBEsol": 0.31}, "spin_in_its_sphere_in_HSE06": {"s": 0.011, "p": 0.237}, "isotropic_a_MHz": {"HSE06": -76.7, "DD-PBE0": -73.3, "r²SCAN": -86.6, "PBEsol": -58.9}, "core's_part_of_a_in_HSE06_MHz": 38.7, "axial_b_MHz": {"HSE06": -45.5, "DD-PBE0": -46.6, "r²SCAN": -47.5, "PBEsol": -48.7}, "principal_values_in_HSE06_MHz": [-168, -31.8, -30.6], "axis_of_b_in_HSE06": "0.98 -0.18 0.13", "quadrupole_coupling_eQVzz/h_MHz": {"HSE06": -3.26, "DD-PBE0": -3.43, "r²SCAN": -3.51, "PBEsol": -3.93}, "η_in_HSE06": 0.38}, {"nucleus": "¹⁷O", "count": 1, "place_Å": "5.60 0.42 -0.93", "from_the_nearest_atom_with_the_most_spin_Å": 4.85, "neighbours": "2 Hf at 2.04 to 2.13 Å and 1 Zr at 2.15 Å", "spin_on_each_atom": {"HSE06": 0.015, "DD-PBE0": 0.017, "r²SCAN": 0.023, "PBEsol": 0.034}, "spin_in_its_sphere_in_HSE06": {"s": 0.001, "p": 0.013}, "isotropic_a_MHz": {"HSE06": -3.4, "DD-PBE0": -3.42, "r²SCAN": -5.17, "PBEsol": -3.5}, "core's_part_of_a_in_HSE06_MHz": 2.22, "axial_b_MHz": {"HSE06": -2.74, "DD-PBE0": -3.01, "r²SCAN": -3.88, "PBEsol": -5.38}, "principal_values_in_HSE06_MHz": [-8.89, -0.71, -0.59], "axis_of_b_in_HSE06": "0.86 0.48 0.16", "quadrupole_coupling_eQVzz/h_MHz": {"HSE06": 1.45, "DD-PBE0": 1.37, "r²SCAN": 1.17, "PBEsol": 0.89}, "η_in_HSE06": 0.47}, {"nucleus": "⁹¹Zr", "count": 1, "place_Å": "0.94 1.34 -2.66", "from_the_nearest_atom_with_the_most_spin_Å": 2.15, "neighbours": "7 O at 2.02 to 2.37 Å", "spin_on_each_atom": {"HSE06": -0.009, "DD-PBE0": -0.009, "r²SCAN": -0.009, "PBEsol": -0.007}, "spin_in_its_sphere_in_HSE06": {"s": -0.002, "d": -0.007}, "isotropic_a_MHz": {"HSE06": 7.38, "DD-PBE0": 6.57, "r²SCAN": 6.42, "PBEsol": 4.9}, "axial_b_MHz": {"HSE06": -0.6, "DD-PBE0": -0.61, "r²SCAN": -0.65, "PBEsol": -0.69}, "principal_values_in_HSE06_MHz": [8.23, 7.74, 6.18], "axis_of_b_in_HSE06": "0.53 -0.39 0.75", "quadrupole_coupling_eQVzz/h_MHz": {"HSE06": 34.7, "DD-PBE0": 34.6, "r²SCAN": 33.8, "PBEsol": 33.4}, "η_in_HSE06": 0.85}, {"nucleus": "¹⁷⁷Hf", "count": 1, "place_Å": "3.91 1.47 -0.17", "from_the_nearest_atom_with_the_most_spin_Å": 3.6, "neighbours": "7 O at 2.05 to 2.37 Å", "spin_on_each_atom": {"HSE06": 0.001, "DD-PBE0": 0.002, "r²SCAN": 0.001, "PBEsol": 0.003}, "spin_in_its_sphere_in_HSE06": {"d": 0.001}, "isotropic_a_MHz": {"HSE06": -7.21, "DD-PBE0": -7.22, "r²SCAN": -9.03, "PBEsol": -8.84}, "axial_b_MHz": {"HSE06": 0.71, "DD-PBE0": 0.74, "r²SCAN": 0.7, "PBEsol": 0.77}, "principal_values_in_HSE06_MHz": [-7.94, -7.92, -5.78], "axis_of_b_in_HSE06": "-0.17 0.96 0.24"}, {"nucleus": "⁹¹Zr", "count": 1, "place_Å": "3.53 -1.24 -2.73", "from_the_nearest_atom_with_the_most_spin_Å": 3.44, "neighbours": "7 O at 2.05 to 2.32 Å", "spin_on_each_atom": {"HSE06": -0.001, "DD-PBE0": -0.001, "r²SCAN": -0.001, "PBEsol": 0.0}, "spin_in_its_sphere_in_HSE06": {"s": -0.001, "d": -0.001}, "isotropic_a_MHz": {"HSE06": 3.6, "DD-PBE0": 3.57, "r²SCAN": 3.78, "PBEsol": 3.69}, "axial_b_MHz": {"HSE06": -0.35, "DD-PBE0": -0.38, "r²SCAN": -0.4, "PBEsol": -0.47}, "principal_values_in_HSE06_MHz": [4.14, 3.75, 2.9], "axis_of_b_in_HSE06": "0.46 0.31 0.83", "quadrupole_coupling_eQVzz/h_MHz": {"HSE06": -22.7, "DD-PBE0": -22.7, "r²SCAN": -21.9, "PBEsol": -22.4}, "η_in_HSE06": 0.87}], "agreement_between_methods": {"about": "Each is against HSE06. The overlap is 1 − Σ|s − s′|/Σ(|s| + |s′|) over all atoms, and is 1 where their spins are the same. The counts and the mean are over the shells above that have a principal value of 5 MHz or more in HSE06, and the mean is of the changes' sizes, in the principal value whose axis lies nearest to that of HSE06's largest. DD-PBE0 has nearly HSE06's share of exact exchange in this host, so their agreement is little test.", "DD-PBE0": {"overlap_of_the_atoms'_spins": 0.98, "shells_with_the_same_sign_of_a": "6 of 6", "same_strongest_shell": true, "mean_change_in_the_largest_principal_value_percent": 4}, "r²SCAN": {"overlap_of_the_atoms'_spins": 0.96, "shells_with_the_same_sign_of_a": "6 of 6", "same_strongest_shell": true, "mean_change_in_the_largest_principal_value_percent": 18}, "PBEsol": {"overlap_of_the_atoms'_spins": 0.9, "shells_with_the_same_sign_of_a": "6 of 6", "same_strongest_shell": true, "mean_change_in_the_largest_principal_value_percent": 27}}, "host_crystal": {"space_group": "Pc", "primitive_cell_Å": ["0.0000 5.0511 0.0000", "-0.0077 0.0000 5.0781", "5.2654 0.0000 -0.0080"], "supercell_matrix": [[-2, 1, -1], [1, -2, -1], [-1, -2, 1]], "nearest_image_Å": 12.5}, "run_times": ["a rough start in PBEsol or PBEsol+U, an HSE06 relaxation, and the couplings in HSE06 and then in the three other methods, in VASP (144 atoms): 11,082 s on 16 vCPUs (Intel Xeon)."]}